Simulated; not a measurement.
{"formula": "Zn5Ga2Al", "space_group": "Pbam", "property": "Bader charges", "method": {"name": "r²SCAN, with Bader's analysis of the density", "program": "our DFT code", "known_error": "In our tests on over 100 crystals, our DFT code's and VASP's mean charges of an element differed by 0.01 e in the median, and by about 0.3 e at most, in perchlorates, where our DFT code's match a calculation with all the electrons."}, "notes": ["Sites are numbered by element in the order of the structure's list, and are given only where an element's atoms differ by 0.05 e or more.", "A Bader charge is not an oxidation state: in a salt it's usually smaller, and in an alloy it also counts how the atoms share the space.", "Our own script averages the atoms' charges, and gives any maximum of the density on a bond between two like atoms of a non-metal or metalloid to those atoms.", "Electrons between the atoms, as in an electride, count as an atom's unless the density has a maximum there."], "values": {"mean_charges_e": {"Zn": -0.04, "Ga": -0.29, "Al": 0.76}, "charges_of_unlike_sites_e": {"Zn1": -0.07, "Zn2": 0.0, "Zn3": -0.06}, "mean_basin_volumes_Å3": {"Zn": 14.9, "Ga": 17.4, "Al": 12.7}}, "structure": {"cell": {"a": 5.588, "b": 11.124, "c": 3.926}, "sites": [["Zn", "2a", 0, 0, 0], ["Zn", "4g", 0.0008, 0.2487, 0], ["Zn", "4h", 0.2473, 0.8739, 0.5], ["Ga", "4h", 0.2499, 0.1255, 0.5], ["Al", "2c", 0, 0.5, 0]], "relaxed_in": "r²SCAN", "starting_structure": "a calculated one from the Alexandria database"}, "ground_state": {"method": "r²SCAN", "program": "our DFT code", "energy_above_hull_meV_per_atom": 63, "magnetic_order": "none"}, "run_times": {"this_property": ["Our DFT code, r²SCAN single point with Bader charges (16 atoms, 378 k-points): 20 s on 16 vCPUs (Intel Xeon)."]}}